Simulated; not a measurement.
{"formula": "Pt7InSn2Bi2", "space_group": "I4/mmm", "property": "optical response and colour of a metal", "method": {"name": "r²SCAN", "program": "dft", "known_error": "In our tests on 21 metals, its reflectance near 633 nm missed the measured one by 4 percentage points in the median, but by 19 to 28 in copper, TiN and AuAl₂, and in an earlier test by 38 in VN."}, "notes": ["The spectrum is that of independent particles, without local fields or spin–orbit coupling. The free electrons' damping isn't calculated, but taken as 0.1 eV. The transitions between bands are smeared by 0.1 eV, and their lifetimes, which would smooth peaks and dips, are left out.", "A reflectance is a flat surface's at normal incidence, and the colour is that of its mirror reflection in daylight. They and ε are means over polarisations. The film is free-standing and has that mean ε, and the sunlight is AM1.5G. The sphere is far smaller than the wavelength, and a value for a range is a mean over photon energy.", "The lowest plasmon is taken as the first energy at which ε₁ rises through zero with an ε₂ under 2, or under 5 if that zero is sharp."], "structure": {"cell": {"a": 3.963, "c": 32.428}, "sites": [["Pt", "2a", 0, 0, 0], ["Pt", "4e", 0, 0, 0.2002], ["Pt", "8g", 0, 0.5, 0.0642], ["In", "2b", 0, 0, 0.5], ["Sn", "4e", 0, 0, 0.1194], ["Bi", "4e", 0, 0, 0.287]], "relaxed_in": "r²SCAN", "starting_structure": "a calculated one from the Alexandria database"}, "values": {"unscreened_plasma_energy_of_free_electrons_eV": 4.95, "least_unscreened_plasma_energy_over_polarisations_eV": 3.31, "polarisation_of_plasmon_and_onset": "across c", "lowest_plasmon_eV": null, "interband_onset_eV": null, "reflectance_percent": {"450 nm": 63, "550 nm": 63, "633 nm": 63, "650 nm": 61}, "permittivity_at_633_nm": {"ε1": -5.4, "ε2": 25}, "interband_ε2": {"0.5 eV": 92, "0.75 eV": 41, "1 eV": 33, "1.25 eV": 27, "1.5 eV": 28, "2 eV": 25, "3 eV": 11, "5 eV": 6.3}, "plasmonic_quality_−ε1/ε2_at_633_nm": 0.22, "colour_CIELAB": {"L*": 84, "a*": 0, "b*": 0, "C*": 0}, "sunlight_absorbed_by_an_opaque_piece_percent": 34, "daylight_through_a_10_nm_film_percent": 19, "width_of_hyperbolic_range_eV": 0.0, "absorption_of_a_small_sphere_in_water_um2_per_um3": {"400 to 700 nm": 14, "700 to 1350 nm": 4.4}, "mean_interband_ε2_from_800_to_2500_nm": 39}, "ground_state": {"method": "r²SCAN", "program": "dft", "energy_above_hull_meV_per_atom": 91, "magnetic_order": "none"}, "notes_on_the_results": {"notes": ["The free electrons' plasma energy is 4.95 eV (5.6 across c and 3.3 along c). The plasmon is given for light polarised across c, where the crystal conducts best. That polarisation's ε₁ first rises through zero at 8.95 eV, but with an ε₂ of 2.8 that is too damped to count as a plasmon. With such a loss a zero counts only if its width is under a fifth of its energy, and this one's width is 5.25 eV. That polarisation has no plasmon up to 24 eV.", "For light polarised across c, the ε₂ of the transitions between bands is already over 1 at 0.3 eV, the lowest energy that is looked at, so no onset is given.", "At 633 nm, by axis, ε is −11 + 25i across c and 6.4 + 26i along c. Depending on the polarisation, it reflects 67% across c and 54% along c, a contrast of 12 points by the unrounded values.", "The absorption of a small sphere of it in water has no strong, clear peak between 0.5 and 5 eV, but rises to 81 μm² per μm³ by 5 eV. The sphere's plasmon needs ε₁ near −3.5 and a small ε₂.", "From 0.91 eV to 2.16 eV, ε₁ is negative for one polarisation and positive for another. But to count as hyperbolic it has to be larger in size than ε₂ in both, and no such range is 0.05 eV wide. Within that stretch it comes nearest at 1.88 eV, where ε is −10 + 24i across c and 7.3 + 23i along c."]}, "run_times": {"this_property": ["r²SCAN single point with independent-particle optics (12 atoms, 256 k-points, 128-point k-mesh for the optics, 211 bands, k·p interpolation between the k-points): 2.2 min on 4 vCPUs (Intel Xeon)."]}}